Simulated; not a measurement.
{"series": "A radical breaks one of a surface atom's bonds (the etchant: Cl; the surface: Ge(110), with one F on each top Ge atom; the site: 1; the atom's end groups at first: F; the atom that the radical attacks: the reacting one; the kind of bond: one to the solid; the earlier steps' gas: F₂)", "what_changes": "the number of earlier steps on that atom", "about": "These values are gathered from the members' own records, and the series may have further members that aren't given here. A pair of members is compared in the methods that have both. The methods disagree on it if two put it in opposite orders, each by more than any stated margin, and it's otherwise too close to tell if one is within that margin. Signs are counted likewise. A percentage is null where the mean size is within the margin. Agreement between methods doesn't show that they're right.", "quantities": [{"quantity": "the largest rise on the whole way from the reactants to the products, any desorption included, in eV", "methods_and_checks": [{"for": ["1, (*Ge)(*GeF)GeF₂, bond to *GeF (a chain bond)"], "about": "Plane-wave PAW DFT on slabs in the DFT code, with no zero-point terms. A learned potential proposed the structures, r²SCAN+rVV10 converged them, and any other method is a single point on those. For five abstractions of H from silanes and germane by H or Br atoms in the gas, whose measured activation energies are 0.03 to 0.22 eV, r²SCAN+rVV10 and HSE06-D3(BJ) gave no barrier, and CCSD(T) on r²SCAN+rVV10's paths was 67% too low, so all missed our mark. The highest step of one atom's removal didn't predict the measured activation energies of eight whole etches of Si and SiO₂, and missed our mark. Three of those, all by halogens or their atoms, had a stage for which no path to a stable product was found, and the other five were off by 0.8 eV on average (about 80%). RPBE has no dispersion term, so can put a state that dispersion binds, as it does a large adsorbed molecule, far too high. The methods' agreement is therefore also counted without it."}, {"for": ["2, (*Ge)GeF₃, bond to *Ge (a back bond)"], "about": "Plane-wave PAW DFT on slabs in the DFT code, with no zero-point terms. A learned potential proposed the structures, r²SCAN+rVV10 converged them, and any other method is a single point on those. For five abstractions of H from silanes and germane by H or Br atoms in the gas, whose measured activation energies are 0.03 to 0.22 eV, r²SCAN+rVV10 and HSE06-D3(BJ) gave no barrier, and CCSD(T) on r²SCAN+rVV10's paths was 67% too low, so all missed our mark. The highest step of one atom's removal didn't predict the measured activation energies of eight whole etches of Si and SiO₂, and missed our mark. Three of those, all by halogens or their atoms, had a stage for which no path to a stable product was found, and the other five were off by 0.8 eV on average (about 80%). RPBE has no dispersion term, so can put a state that dispersion binds, as it does a large adsorbed molecule, far too high. The methods' agreement is therefore also counted without it. A value “on a cluster” is a hybrid's on the slab, corrected to the named method on a cluster that is cut from it, and so isn't independent of that hybrid's."}], "members": [{"member": "1, (*Ge)(*GeF)GeF₂, bond to *GeF (a chain bond)", "note": "No saddle was found. Its own record lists a doubt. Earlier steps pressed their atoms into a tight place, and the value includes the relief of any strain there.", "r²SCAN+rVV10": 0.0}, {"member": "2, (*Ge)GeF₃, bond to *Ge (a back bond)", "note": "Its own record lists a doubt. Earlier steps left its group in a pit, and the value includes the relief of any strain there. Its path was found by leading the etchant in along one line, and a free one may react elsewhere first.", "r²SCAN+rVV10": 0.62, "HSE06-D3(BJ)": 0.48, "rev-vdW-DF2": 0.39, "RPBE": 0.28, "ωB97M-V on a cluster": 0.47}]}, {"quantity": "the reaction energy, in eV", "methods_and_checks": [{"for": ["1, (*Ge)(*GeF)GeF₂, bond to *GeF (a chain bond)"], "about": "Plane-wave PAW DFT on slabs in the DFT code, with no zero-point terms. A learned potential proposed the structures, r²SCAN+rVV10 converged them, and any other method is a single point on those. For five abstractions of H from silanes and germane by H or Br atoms in the gas, whose measured activation energies are 0.03 to 0.22 eV, r²SCAN+rVV10 and HSE06-D3(BJ) gave no barrier, and CCSD(T) on r²SCAN+rVV10's paths was 67% too low, so all missed our mark. The highest step of one atom's removal didn't predict the measured activation energies of eight whole etches of Si and SiO₂, and missed our mark. Three of those, all by halogens or their atoms, had a stage for which no path to a stable product was found, and the other five were off by 0.8 eV on average (about 80%). RPBE has no dispersion term, so can put a state that dispersion binds, as it does a large adsorbed molecule, far too high. The methods' agreement is therefore also counted without it."}, {"for": ["2, (*Ge)GeF₃, bond to *Ge (a back bond)"], "about": "Plane-wave PAW DFT on slabs in the DFT code, with no zero-point terms. A learned potential proposed the structures, r²SCAN+rVV10 converged them, and any other method is a single point on those. For five abstractions of H from silanes and germane by H or Br atoms in the gas, whose measured activation energies are 0.03 to 0.22 eV, r²SCAN+rVV10 and HSE06-D3(BJ) gave no barrier, and CCSD(T) on r²SCAN+rVV10's paths was 67% too low, so all missed our mark. The highest step of one atom's removal didn't predict the measured activation energies of eight whole etches of Si and SiO₂, and missed our mark. Three of those, all by halogens or their atoms, had a stage for which no path to a stable product was found, and the other five were off by 0.8 eV on average (about 80%). RPBE has no dispersion term, so can put a state that dispersion binds, as it does a large adsorbed molecule, far too high. The methods' agreement is therefore also counted without it. A value “on a cluster” is a hybrid's on the slab, corrected to the named method on a cluster that is cut from it, and so isn't independent of that hybrid's."}], "members": [{"member": "1, (*Ge)(*GeF)GeF₂, bond to *GeF (a chain bond)", "note": "Its own record lists a doubt. Earlier steps pressed their atoms into a tight place, and the value includes the relief of any strain there.", "r²SCAN+rVV10": -1.96, "HSE06-D3(BJ)": -1.8, "rev-vdW-DF2": -1.94, "RPBE": -1.31}, {"member": "2, (*Ge)GeF₃, bond to *Ge (a back bond)", "note": "Its own record lists a doubt. Earlier steps left its group in a pit, and the value includes the relief of any strain there.", "r²SCAN+rVV10": -1.9, "HSE06-D3(BJ)": -2.15, "rev-vdW-DF2": -2.26, "RPBE": -3.48, "ωB97M-V on a cluster": -2.09}], "agreement": {"margin": 0.03, "all methods but RPBE and ωB97M-V on a cluster": {"on_each_member's_sign": {"agree": 2, "disagree": 0}, "on_each_pair's_order": {"agree": 0, "disagree": 1}}, "all methods": {"on_each_member's_sign": {"agree": 2, "disagree": 0}, "on_each_pair's_order": {"agree": 0, "disagree": 1}}, "HSE06-D3(BJ) against r²SCAN+rVV10": {"on_each_member's_sign": {"agree": 2, "disagree": 0}, "on_each_pair's_order": {"agree": 0, "disagree": 1}, "mean_difference": -0.045, "mean_absolute_difference_as_percent_of_the_mean_size": 10.6, "mean_absolute_difference_in_changes_between_members_as_percent_of_their_mean_size": 683.3}, "rev-vdW-DF2 against r²SCAN+rVV10": {"on_each_member's_sign": {"agree": 2, "disagree": 0}, "on_each_pair's_order": {"agree": 0, "disagree": 1}, "mean_difference": -0.17, "mean_absolute_difference_as_percent_of_the_mean_size": 9.8, "mean_absolute_difference_in_changes_between_members_as_percent_of_their_mean_size": 633.3}, "RPBE against r²SCAN+rVV10": {"on_each_member's_sign": {"agree": 2, "disagree": 0}, "on_each_pair's_order": {"agree": 0, "disagree": 1}, "mean_difference": -0.465, "mean_absolute_difference_as_percent_of_the_mean_size": 57.8, "mean_absolute_difference_in_changes_between_members_as_percent_of_their_mean_size": 3716.7}}}]}